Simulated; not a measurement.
{"formula": "Mg2SiO4", "space_group": "P-3m1", "property": "point defect", "of": {"defect": "Si on Mg's site", "site": ["Mg", "3f", 0.5, 0, 0.5]}, "method": {"name": "HSE06 supercell at one k-point, with the atoms held where r²SCAN left them after a search in PBEsol, and corrected for its size", "program": "VASP 6.6.1, with our DFT code for the band gap and the permittivities, and pydefect 0.10.1 for the correction", "known_error": "This sort of defect wasn't checked systematically, but donors' levels deeper than 0.1 eV were 0.3 eV from measured ones on average, and anion vacancies' 0.5 eV."}, "notes": ["Charges from +2 to 0 were calculated, in a supercell of 84 atoms whose images lie 9.6 Å apart. There, at one mean-value k-point, away from Γ, VASP relaxed twelve defect structures with PBEsol, and then, with r²SCAN, the best at each charge that the defect held. A relaxation stops, often at its first step in the second functional, once it is predicted to gain under 4 meV more in the first or 8 meV in the second, and that gain is counted. One that runs out of steps may have up to 50 meV left. The size correction (after Kumagai and Oba) uses a static permittivity of 6.7 to 7.9 by axis. Of two sites it is on the one that is lowest at a charge of +2, by 2.35 eV in PBEsol. Its other charges were started only there, and on another site its levels may differ.", "Only the nearest neighbours are listed, so longer bonds may be left out.", "The remaining notes are on the crystal's structure and ground state.", "A real form can lie above another if it is made at high pressure or temperature. DFT can also misrank two forms, as r²SCAN puts rutile above anatase, and hcp Co above bcc.", "The gap in r²SCAN is typically 20 to 30% too narrow, by our tests."], "caution": "Some of these results are doubtful; see the notes after them.", "values": {"host_band_gap_eV": 6.67, "stable_charges": [2, 0], "further_charges_may_be_stable": true, "transition_levels": [{"charges": "+2/0", "above_valence_band_eV": 5.36, "below_conduction_band_eV": 1.31}]}, "structure": {"cell": {"a": 5.939, "c": 4.777}, "sites": [["Mg", "1a", 0, 0, 0], ["Mg", "3f", 0.5, 0, 0.5], ["Si", "2d", "1/3", "2/3", 0.073], ["O", "2d", "1/3", "2/3", 0.735], ["O", "6i", 0.1884, 0.8116, 0.2232]], "relaxed_in": "r²SCAN", "starting_structure": "a calculated one from the Materials Project"}, "ground_state": {"method": "r²SCAN", "program": "our DFT code", "energy_above_hull_meV_per_atom": 66, "magnetic_order": "none"}, "notes_on_the_results": {"notes": ["VASP then ran HSE06 on three of the defect's structures and on the perfect cell, with the atoms held. Those are the states that were stable in r²SCAN or might become so, and the hybrid hasn't tested any other charge. The valence-band top is the perfect cell's highest level, moved by r²SCAN's step from its k-point to the true top, and the gap of 6.7 eV is HSE06's by our DFT code.", "As the Fermi level rises through the gap, the defect's charge goes from +2 to 0. (+2/0) lies 5.36 eV above the valence-band top and 1.31 eV below the conduction-band bottom. It takes more than one electron at once (negative U), and there the charge +1 lies 0.44 eV higher. No negative state was found to be stable in the gap.", "Counting from the valence-band top, the study from r²SCAN's energies, in the same gap, has (+2/+1) at 4.83 eV; (+1/0) unsettled at 5.92 eV. That study's energy at a charge of +1 isn't plain r²SCAN's, whose self-interaction tends to spread a carrier. The trapped electron's energy is taken from its orbital, as calculated in the same structure without that carrier. Not all of that study's levels are settled.", "At a charge of +2, it has 6 O at 1.81 to 1.87 Å, where Mg had 6 O at 2.05 to 2.09 Å. At a charge of 0, it has 3 O at 1.89 to 2.06 Å, where Mg had 6 O at 2.05 to 2.09 Å (of which 3 O are now 2.34 to 2.59 Å away), and lies 0.3 Å off the site.", "With self-interaction taken out, the study in r²SCAN traps an electron 1.84 eV from the conduction-band bottom, at a charge of +1. Methods can differ by half an eV or more on such a carrier, even on one structure.", "No run was made at a negative charge, since the search stops where PBEsol shows no level of the defect's own for more electrons, so such a state isn't ruled out.", "HSE06 often makes so wide a gap too narrow, by a few tenths of an eV or, in the widest, by over 2 eV, so levels may lie further from one edge or both than is given, and one just inside the true gap may be missed.", "The remaining notes are on the crystal's structure and ground state.", "The crystal lies 66 meV per atom above another structure of this formula, a measured one (COD 9014297) in space group Pnma."]}, "run_times": {"this_property": ["Our DFT code, r²SCAN single point (14 atoms, 80 k-points): 6 s on 4 vCPUs (AMD EPYC).", "Our DFT code, HSE06 single point (14 atoms, 48 k-points): 13 s on 16 vCPUs (AMD EPYC).", "Our DFT code, r²SCAN single point with band energies (14 atoms, 150 k-points, bands at 4 k-points): 9 s on 4 vCPUs (AMD EPYC).", "Our DFT code, r²SCAN DFPT Γ-point phonons, permittivity and Born charges with their ground state (14 atoms, 80 k-points, further k-points of its own for the field's response): 19 s on 16 vCPUs (AMD EPYC).", "pydefect, finite-size charge corrections, 17 runs: 2 to 7 s each on 4 vCPUs, summing to 57 s.", "Its runs, timed or not, include those on the perfect crystal, and the semilocal search for the defect's structures."]}}